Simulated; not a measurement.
{"series": "WSSe (Se–W–S from the bottom) on WSSe (S–W–Se from the bottom), parallel", "what_changes": "the density of added electrons", "about": "These values are gathered from the members' own records, and the series may have further members that aren't given here. A pair of members is compared in the methods that have both. The methods disagree on it if two put it in opposite orders, each by more than any stated margin, and it's otherwise too close to tell if one is within that margin. Signs are counted likewise. A percentage is null where the mean size is within the margin. Agreement between methods doesn't show that they're right.", "quantities": [{"quantity": "the potential's step in the first hollow (AbA BcB), in mV", "methods_and_checks": ["Plane-wave PAW DFT in VASP, for free-standing layers with static nuclei, each in its method's own structure. Each layer's type of structure is assumed, and it may never have been made in that form. A stacking's letters are its planes' sites from the bottom, with capitals for the anions and a space between layers. A step is the electrostatic potential in the vacuum above less that below. With carriers, r²SCAN+rVV10's steps are 38% off those measured in bilayers over one gate, and mostly too high. The atoms are held."], "members": [{"member": "−3×10¹³ electrons/cm²", "r²SCAN+rVV10": -15.6, "LDA": -27.4}, {"member": "−1×10¹³ electrons/cm²", "r²SCAN+rVV10": -26.1, "LDA": -40.2}, {"member": "−0.3×10¹³ electrons/cm²", "r²SCAN+rVV10": -32.2, "LDA": -46.2}, {"member": "0×10¹³ electrons/cm²", "r²SCAN+rVV10": -35.5, "LDA": -49.1}, {"member": "+0.3×10¹³ electrons/cm²", "r²SCAN+rVV10": -31.3, "LDA": -45.8}, {"member": "+1×10¹³ electrons/cm²", "r²SCAN+rVV10": -23.4, "LDA": -38.8}, {"member": "+3×10¹³ electrons/cm²", "r²SCAN+rVV10": -9.2, "LDA": -22.6}], "agreement": {"margin": 0.5, "all methods": {"on_each_member's_sign": {"agree": 7, "disagree": 0}, "on_each_pair's_order": {"agree": 17}}, "LDA against r²SCAN+rVV10": {"on_each_member's_sign": {"agree": 7, "disagree": 0}, "on_each_pair's_order": {"agree": 20, "disagree": 0}, "mean_difference": -13.8, "mean_absolute_difference_as_percent_of_the_mean_size": 55.9, "mean_absolute_difference_in_changes_between_members_as_percent_of_their_mean_size": 11.2}}}, {"quantity": "the energy of the bridge over the first hollow (AbA BcB), in meV per cell"}]}